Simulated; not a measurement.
{"formula": "NiAlCr4S8", "space_group": "F-43m", "property": "refractive index and optical absorption", "method": {"name": "r²SCAN by independent particles, moved to HSE06's gap, without excitons, local fields, phonons or spin–orbit coupling", "program": "dft", "known_error": "We have no test on magnets, and in our tests on 54 other crystals with direct gaps over 1.2 eV, it missed the refractive index measured below the gap by 3% on average."}, "notes": ["HSE06 can open a false gap in a magnetic chalcogenide, pnictide or intermetallic compound of V, Cr, Fe, Co or Ni that is really a metal, or make a real gap far too wide: in one of our tests three times the measured one.", "The onsets share the error of HSE06's gap. In our tests on 44 magnetic insulators of 3d metals, HSE06 missed the measured gap, mostly an edge of absorption, by 0.7 eV on average, and was usually too wide.", "The remaining notes are on the crystal's structure and ground state.", "r²SCAN's large moments can open a gap in a chalcogenide or pnictide of Fe, Co or Ni that is really a metal, as FeSe is, though a real gap may also be over twice as wide.", "r²SCAN can choose the wrong magnetic order, or give one to a crystal that really has none."], "caution": "Some of these results are doubtful; see the notes after them.", "structure": {"cell": {"a": 9.886}, "sites": [["Ni", "4a", 0, 0, 0], ["Al", "4c", 0.25, 0.25, 0.25], ["Cr", "16e", 0.6303, 0.6303, 0.6303], ["S", "16e", 0.3828, 0.3828, 0.3828], ["S", "16e", 0.8699, 0.8699, 0.8699]], "relaxed_in": "r²SCAN", "starting_structure": "a guess, made by putting other elements into another crystal's structure, and relaxing or resizing it with learned potentials"}, "values": {"refractive_index_at_long_wavelengths": 2.99, "electronic_permittivity": 8.96, "refractive_index_at_589_nm": 3.65, "abbe_number": null, "onset_of_direct_absorption_at_1_per_μm_eV": 1.89, "onset_above_band_gap_eV": 0.13, "onset_of_direct_absorption_at_10_per_μm_eV": 2.32, "direct_absorption_at_589_nm_per_μm": 6.0, "efficiency_of_an_ideal_solar_cell_0.5_μm_thick_by_direct_absorption_percent": 21.8}, "ground_state": {"method": "r²SCAN", "program": "dft", "energy_above_hull_meV_per_atom": 0, "magnetic_order": "antiferromagnetic"}, "notes_on_the_results": {"notes": ["Every transition is moved up by 0.98 eV, which makes the least direct gap 1.85 eV, as in HSE06. The band gap in HSE06 is 1.76 eV, and without phonons nothing is absorbed between the two.", "The transition across r²SCAN's least direct gap is weak: its Kane energy 2|p|²/m is 0.01 eV, as a mean over polarisations. That is summed over the 2 transitions within about 0.03 eV of the lowest. The first transition at that point whose mean Kane energy is 1 eV or more lies 2.58 eV higher.", "The polarisations' onsets lie close together: their spread, from where one reaches 1 per μm to where all do, is 0.01 eV.", "Up to 9 eV, the mean ε₂, smoothed, has peaks of 9.9 at 2.5 eV, 8.6 at 3.8 eV, 9.6 at 4.8 eV and 7.7 at 6.3 eV.", "Light of 589 nm lies above the direct gap, so the index there is the real part of a complex one, which we haven't tested and which can change fast with the wavelength. The mean index doesn't rise from 656 nm to 486, where it is 3.55 and 3.15, so it has no Abbe number.", "Sunlight (AM1.5G) offers 20.8 mA/cm² above the band gap of 1.76 eV, of which a film 500 nm thick on a mirror, with no reflection at its front, absorbs 16.3 by direct transitions. With only the radiative loss of a perfect absorber with that gap, a film's efficiency would be 21.8%. That is as uncertain as the absorption near the edge.", "The shift exceeds the gap that it corrects, so the strength of the absorption near the edge is uncertain. Where that absorption is strong, the index is uncertain too, even at long wavelengths. In a magnet one shift for all transitions is crude, and those within an ion's own shell, which colour many such crystals, are missing. Its magnetic order, with its orbitals, has less symmetry than the given structure, and so adds to any difference between polarisations. Domains, or warmth, would average that part out.", "The order of its spins splits polarisations that the given structure makes alike, so the spread of the onsets is unsure, and the birefringence may owe something to that order.", "The remaining notes are on the crystal's structure and ground state.", "In its magnetic order, a distortion strains the crystal by up to 1.9% and shifts atoms by up to 0.08 Å, which is averaged out in the structure that is given."]}, "run_times": {"this_property": ["HSE06 single point with band energies (28 atoms, 3×3×3 k-mesh, bands at 9 k-points, spin-polarised): 2.2 min on 16 vCPUs (AMD EPYC).", "r²SCAN single point with independent-particle optics, 2 runs (28 atoms, 96 k-points, spin-polarised): 31 s (1 k-point for the optics, 88 empty bands) and 20 min (147 empty bands) on 16 vCPUs (AMD EPYC).", "Together these used 6.0 vCPU-hours."]}}